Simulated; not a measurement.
{"formula": "La4InSb2", "space_group": "I-42d", "property": "relaxed structure and formation energy", "method": {"name": "r²SCAN+rVV10", "program": "dft", "known_error": "On compounds with a large volume per atom in our tests, it missed measured formation enthalpies by 0.06 eV per atom and volumes by 1.7% on average. Its competing phases and elements may have used any of our builds. Put on one zero, their energies agreed within 0.13 meV per atom in nine of ten, but about one magnetic run in fifty ended in another state."}, "notes": ["A learned potential took the relaxation's first steps, and DFT finished it. No distortion of lower symmetry was looked for, except any that an order of spins or orbitals brings, so the crystal may be unstable against one.", "The values with spin–orbit coupling rest on a further run, with no atom moved and the spins started along c. All the others leave it out.", "The hull is built from a list of measured and predicted phases of these elements, in the same method. Most of those were relaxed by a learned potential and then loosely by DFT, which in a few left the potential's cell as it was.", "The states at the Fermi level are averaged over about 0.1 eV.", "The formation energy is relative to double hcp La, fcc In and rhombohedral Sb.", "Our list of phases has no other structure of this formula, so none was compared."], "caution": "Some of these results are doubtful; see the notes after them.", "structure": {"cell": {"a": 9.695, "c": 9.803}, "sites": [["La", "16e", 0.0702, 0.1792, 0.304], ["In", "4a", 0, 0, 0], ["Sb", "8d", 0.3761, 0.25, 0.125]], "relaxed_in": "r²SCAN+rVV10", "before_relaxation": {"source": "a calculated one, made by putting other elements into a structure from the Materials Project or the Crystallography Open Database and relaxing it with the learned potential PET-OMat", "space_group": "I-42d", "cell": {"a": 9.733, "c": 9.819}, "sites": [["La", "16e", 0.0709, 0.1767, 0.3048], ["In", "4a", 0, 0, 0], ["Sb", "8d", 0.3738, 0.25, 0.125]]}}, "values": {"formation_energy_eV_per_atom": -1.072, "energy_above_hull_meV_per_atom": 21, "cohesive_energy_eV_per_atom": 4.67, "band_gap_eV": 0.0, "states_at_fermi_level_per_eV_per_atom": 0.86, "unenhanced_sommerfeld_coefficient_mJ_per_K2_per_mol_of_atoms": 2.02, "density_g_per_cm3": 6.59, "volume_Å3_per_atom": 32.91, "magnetic_order": "ferromagnetic", "kind_of_order_is_decided_in_this_method": false, "net_moment_μB_per_formula_unit": 0.6, "formation_energy_with_spin_orbit_eV_per_atom": -1.076, "band_gap_with_spin_orbit_eV": 0.0, "states_at_fermi_level_with_spin_orbit_per_eV_per_atom": 0.84, "dimensions_of_bonding": 3, "is_polar": false, "nearest_neighbours_Å": {"La–In": 3.23, "La–Sb": 3.23}, "neighbours": {"La": "4 Sb at 3.23 to 3.51 Å, 2 In at 3.23 and 3.52 Å and 3 La (1 at 3.73, 1 at 3.75 and 1 at 3.77 Å)", "In": "8 La (4 at 3.23 and 4 at 3.52 Å)", "Sb": "8 La at 3.23 to 3.51 Å"}, "lowest_mixture_of_other_formulas": [{"formula": "La4Sb3", "space_group": "I-43d", "share_of_atoms": 0.5, "formation_energy_eV_per_atom": -1.338, "structure_is_from": "the Materials Project"}, {"formula": "LaIn", "space_group": "I4/mmm", "share_of_atoms": 0.286, "formation_energy_eV_per_atom": -0.664, "structure_is_from": "our own calculations"}, {"formula": "La2Sb", "space_group": "I4/mmm", "share_of_atoms": 0.214, "formation_energy_eV_per_atom": -1.091, "structure_is_from": "the Materials Project"}], "energy_above_that_mixture_meV_per_atom": 21}, "notes_on_the_results": {"notes": ["The magnetic order is undecided, since the lowest states are too close to rank with confidence. DFT often gives a metal weak moments that the real one lacks, so this one's may not be real."]}, "run_times": {"relaxation_and_ground_state": ["The learned potential PET-MAD, first guess at the structure, which DFT may not use (14 atoms): 14 s on 4 vCPUs (Intel Xeon).", "r²SCAN+rVV10 single point, 3 runs (14 atoms): from 41 s (192 k-points) to 7.3 min (192 k-points, spin-polarised) on 4 vCPUs, summing to 9.2 min.", "r²SCAN+rVV10 relaxation (14 atoms, 5×5×5 k-mesh, spin-polarised, 5 steps): 6 s on one H100 GPU.", "r²SCAN+rVV10 single point (14 atoms, 5×5×5 k-mesh, light settings): 25 s on 4 vCPUs (AMD EPYC).", "r²SCAN+rVV10 single point, 7 runs (14 atoms, 5×5×5 k-mesh, spin-polarised, light settings): 10 s to 1.8 min each on 16 vCPUs (AMD EPYC), summing to 3.9 min.", "r²SCAN+rVV10 single point with band energies (14 atoms, 192 k-points, bands at 59 k-points, spin-polarised): 3.0 min on 16 vCPUs (Intel Xeon).", "r²SCAN+rVV10 single point with density of states (14 atoms, 45 k-points, 360-point k-mesh for the density of states, spin-polarised): 4 s on one H100 GPU.", "r²SCAN+rVV10+SOC single point with density of states (14 atoms, 45 k-points, 360-point k-mesh for the density of states): 27 s on one H100 GPU.", "Together these used 2.5 vCPU-hours and 38 s of an H100."]}}